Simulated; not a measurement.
{"formula": "SrLaAuZn", "space_group": "F-43m", "property": "plasma frequency and Fermi velocity", "method": {"name": "r²SCAN", "program": "The DFT code and BoltzTraP2 26.3.1", "known_error": "In our tests on 28 metals, its plasma frequencies missed the measured ones by 13% in the median and were mostly too high, most of all in the magnets Fe and FeSn, at 1.7 and 2.6 times the measured."}, "notes": ["BoltzTraP2 interpolated the bands from 413 irreducible k-points. The sums over the Fermi surface are at 300 K, without spin–orbit coupling. The plasma frequency is Drude's, unscreened. All electrons are taken to have one mean free path λ, which isn't calculated. Correlations that make electrons heavier are left out."], "structure": {"cell": {"a": 7.574}, "sites": [["Sr", "4a", 0, 0, 0], ["La", "4b", 0.5, 0.5, 0.5], ["Au", "4c", 0.25, 0.25, 0.25], ["Zn", "4d", 0.75, 0.75, 0.75]], "relaxed_in": "r²SCAN", "starting_structure": "a calculated one from the Alexandria database"}, "values": {"plasma_frequency_eV": 4.23, "rms_fermi_velocity_1e5_m_per_s": 5.29, "resistivity_times_mean_free_path_1e-16_ohm_m2": 15.5}, "ground_state": {"method": "r²SCAN", "program": "dft", "energy_above_hull_meV_per_atom": 81, "magnetic_order": "none"}, "notes_on_the_results": {"notes": ["On their own k-mesh, these sums have 0.67 states per eV and atom at the Fermi level."]}, "run_times": {"this_property": ["r²SCAN single point with band energies, 7 runs (4 atoms, 432 k-points): from 8 s (bands at 35 k-points) to 36 s (bands at 320 k-points) on 4 vCPUs (Intel Xeon), summing to 2.5 min.", "BoltzTraP2, band interpolation and Boltzmann transport, 4 runs (4 atoms, 3 bands): from 6 s (165 irreducible k-points) to 11 s (413 irreducible k-points) on 4 vCPUs (AMD EPYC), summing to 31 s.", "Together these used 12 vCPU-minutes."]}}